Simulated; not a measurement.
{"formula": "BaZrO3", "space_group": "Pm-3m", "property": "elastic stiffness", "method": {"name": "r²SCAN, from the stresses under strains of about 1% with the atoms relaxed, at 0 K", "program": "dft", "known_error": "In our tests of r²SCAN on semiconductors and insulators without moments, the bulk modulus was typically 6% from the measured one (167 crystals), and the shear modulus 4%, mostly too high (57)."}, "notes": ["The constants are the independent ones, in Voigt's notation.", "The first three moduli are a polycrystal's, as Hill's means of Reuss's and Voigt's bounds, and they give the sound speeds and the Debye temperature. The hydrostatic bulk modulus is a single crystal's, in the limit of zero pressure. The minimum conductivity is Cahill's estimate of what vibrations alone would carry in the same solid fully disordered, at high temperature, and isn't the crystal's.", "An elastically stable crystal can still have unstable vibrations.", "The remaining notes are on the crystal's structure and ground state.", "The gap in r²SCAN is typically 20 to 30% too narrow, by our tests."], "structure": {"cell": {"a": 4.205}, "sites": [["Ba", "1a", 0, 0, 0], ["Zr", "1b", 0.5, 0.5, 0.5], ["O", "3c", 0, 0.5, 0.5]], "relaxed_in": "r²SCAN", "starting_structure": "a calculated one from the Open Quantum Materials Database"}, "values": {"bulk_modulus_GPa": 163, "shear_modulus_GPa": 101, "young_modulus_GPa": 250, "poisson_ratio": 0.24, "elastically_stable": true, "elastic_constants_GPa": {"C11": 319, "C12": 85.6, "C44": 91.0}, "density_g_per_cm3": 6.18, "hydrostatic_bulk_modulus_GPa": 163, "bulk_modulus_bounds_GPa": [163, 163], "shear_modulus_bounds_GPa": [99.8, 101], "universal_anisotropy_index": 0.08, "bulk_over_shear_modulus": 1.63, "young_moduli_along_x_y_z_GPa": [283, 283, 283], "linear_compressibilities_along_x_y_z_per_TPa": [2.04, 2.04, 2.04], "longitudinal_sound_speed_km_per_s": 6.94, "transverse_sound_speed_km_per_s": 4.04, "mean_sound_speed_km_per_s": 4.48, "debye_temperature_K": 542, "minimum_lattice_thermal_conductivity_W_per_m_K": 1.4}, "measured": ["The measured isotropic shear modulus is 97.2 GPa, at 298 K, on a 96% dense polycrystal (Goretta et al., Physica C: Superconductivity, 1998).", "The measured isotropic Young's modulus is 240.5 GPa, at 298 K, on a 96% dense polycrystal (Goretta et al., Physica C: Superconductivity, 1998).", "The measured isotropic Poisson's ratio is 0.237, at 298 K, on a 96% dense polycrystal (Goretta et al., Physica C: Superconductivity, 1998).", "The measured Debye temperature is 544 K, by ultrasonic pulse echo (quoted by Knight, Journal of Materials Science, 2020).", "Crystals usually soften as they warm, so a modulus that is measured at room temperature tends to lie below the true one at 0 K.", "Measured: Poisson's ratio 0.31.", "Measured: Young's modulus 243 GPa.", "Measured: density 6.26 g/cm³ (pycnometry).", "Measured: density 6.23 g/cm³ (cubic perovskite, theoretical density).", "Measured: shear modulus 103 GPa.", "Measured: shear modulus 103 GPa (cubic perovskite)."], "ground_state": {"method": "r²SCAN", "program": "dft", "energy_above_hull_meV_per_atom": 0, "magnetic_order": "none"}, "notes_on_the_results": {"notes": ["The remaining notes are on the crystal's structure and ground state.", "The crystal's relaxation began in space group P4mm with 5 atoms in the primitive cell, and ended within 0.03 Å of the higher symmetry of space group Pm-3m."]}, "run_times": {"this_property": ["r²SCAN relaxation in a fixed cell for the elastic constants, 4 runs (5 atoms, 250 k-points, 1 step): 8 to 9 s each on 4 vCPUs (AMD EPYC), summing to 33 s."]}}